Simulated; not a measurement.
{"material": "amorphous SiO₂/largely crystalline HfO₂ with an oxide layer of 75% W and 25% Na", "family": "dipole layers between amorphous silica and largely crystalline hafnia", "design": {"dopant": "W", "codopant": "Na", "share": 25}, "added_cations_1e14_per_cm2": {"Na": 1.81, "W": 5.44}, "method": "Learned potentials made this structure. NEP89 quenched the two films, and PET-MAD relaxed them, and then, with every mass set to 25 u, melted the middle of the stack at 5000 K, held it at 3200 K for 4.5 ps, cooled it to 1400 K in 9 ps and then to 100 K, and relaxed it. r²SCAN at 500 eV (PAW, Γ point, dipole correction) then relaxed it for up to 12 steps, towards 0.12 eV/Å. Atoms tagged 0 stayed where the potentials put them, and those tagged 2 moved as one body. The undoped stacks' and crystalline oxides' values were calculated beforehand in the DFT code, with the same PAW files. A threshold shift is the vacuum step of a blank, which is the same stack with a layer of HfO₂, less this stack's.", "check_against_measurements": "This method missed its check: for six elements, differences between mean shifts were 0.32 V off, where 0.25 was allowed and predicting no change gives 0.44. That supports a large change's direction, and not its size. The other quantities are unchecked. No measured shift was compared for Na. No measured shift was compared for W.", "limits": "There is no silicon channel, gate metal or fixed charge, and the layer was put at the interface by hand. The potentials have no explicit long-range electrostatics. PET-MAD's energies favour large dipoles more than r²SCAN's do, so it probably exaggerates differences between layers. The slab's free faces can set its gap. The melt's height is fixed by an assumed volume for each oxide, which the added thickness mostly repeats.", "note": "This is one small glass. Its step scatters from glass to glass by 0.6 to 1.2 V, depending on the layer, so only the mean of many is a prediction. A state's shares are as the DFT code divides it among the atoms, and another division would give other shares.", "zero_of_the_shifts": "The blank only adds HfO₂ to HfO₂, which should shift nothing, yet its vacuum step lies 0.26 ± 0.05 V from that of the stack with no layer, for an unknown cause. So the zero of these shifts is unsure by about that much, and those from the blank were mostly more negative than the measured ones.", "threshold_shift_of_all_cells_V": {"mean": -0.614, "standard_error": 0.08, "cells": 126, "mean_from_the_stack_with_no_layer": -0.355}, "r2SCAN": {"vacuum_step_hafnia_less_silica_eV": -1.359, "slab_gap_eV": 2.176, "highest_filled_state_shares": {"O": 0.92, "Si": 0.06, "Hf": 0.0, "W": 0.01, "Na": 0.01}, "lowest_empty_state_shares": {"O": 0.4, "Si": 0.01, "Hf": 0.01, "W": 0.58, "Na": 0.0}, "threshold_shift_V": -0.069, "largest_force_left_eV_per_angstrom": 0.087, "dopants": {"Na": {"effective_coordination_number": 2.89, "oxygen_bond_angstrom": 2.217, "share_of_its_oxygens_on_Si": 0.33, "share_of_its_oxygens_on_Hf": 0.0}, "W": {"effective_coordination_number": 4.34, "oxygen_bond_angstrom": 1.821, "share_of_its_oxygens_on_Si": 0.12, "share_of_its_oxygens_on_Hf": 0.56}}, "Si_O_Si_bridges": 45, "oxygens_on_one_Si": 6, "O_O_bonds": 0}, "structure_from_the_learned_potentials": {"cell_angstrom": [10.5, 10.5, 30.0], "elements": "O Si Si Si O O O Si O O O Si Si O Si O Si Si Si O Si O O Si O O O Si Si O O O O O Si O O Si O O Si O O O O Si O O Si O O O O Si O Si O O O Si Si O O Si O O O O O O O O O O O O O O O Hf O O O Hf O O O Hf O O Hf O Hf O O O O Hf O O O Hf O O Hf O O Hf Hf Hf O O O Hf O Hf O O O O O Hf Hf Hf Hf O O O Hf Hf O O Hf O O O Hf Hf Hf O Hf O O O O W W O O W Na W O O O O O O O O O W O O W O Na O O O O", "tags": "001111000001101110010001101001100011101001111100110101001111100011011110122121111112121212212111211222211221211221212212121221111222122211212221111111111111111111111111111", "positions_angstrom": [[3.377, 3.662, 5.863], [4.443, 4.417, 6.847], [7.117, 6.527, 9.043], [4.501, 4.918, 12.478], [7.513, 6.887, 12.327], [1.29, 6.118, 11.933], [4.053, 10.207, 8.312], [3.452, 9.07, 7.309], [10.32, 10.194, 5.676], [0.429, 7.787, 6.96], [9.6, 4.135, 7.174], [3.821, 1.071, 12.311], [4.835, 10.002, 9.771], [0.727, 4.237, 5.219], [1.814, 5.732, 13.455], [4.047, 0.364, 10.856], [0.829, 7.578, 11.382], [1.226, 7.245, 8.308], [0.24, 4.218, 8.293], [4.492, 6.524, 12.092], [5.361, 7.169, 6.791], [0.87, 9.965, 8.131], [9.397, 2.346, 5.186], [8.32, 7.943, 11.383], [0.794, 1.306, 9.941], [4.699, 8.564, 6.405], [8.222, 1.792, 10.848], [9.644, 3.925, 5.588], [10.428, 0.563, 8.806], [1.788, 8.709, 12.078], [9.071, 10.38, 9.372], [4.219, 6.012, 6.724], [7.773, 5.666, 7.819], [6.551, 6.678, 5.799], [1.352, 2.393, 11.028], [4.416, 4.019, 11.115], [9.827, 3.76, 9.576], [0.819, 9.331, 6.631], [2.363, 7.175, 14.006], [2.749, 7.837, 8.146], [1.814, 3.294, 6.066], [8.218, 7.421, 9.826], [2.34, 1.761, 12.114], [3.498, 10.262, 13.379], [6.0, 4.718, 13.11], [4.724, 6.834, 10.518], [6.019, 4.172, 6.454], [0.948, 5.666, 8.404], [7.844, 0.246, 10.372], [6.38, 0.074, 9.669], [9.992, 1.498, 7.553], [9.836, 7.904, 11.922], [1.41, 1.772, 5.655], [3.49, 4.373, 9.828], [2.364, 9.515, 6.18], [7.235, 5.285, 6.309], [0.825, 9.784, 14.372], [2.078, 3.618, 10.186], [0.781, 7.748, 9.789], [9.145, 3.183, 10.958], [7.512, 5.296, 12.756], [4.112, 3.984, 8.372], [5.928, 7.349, 8.319], [10.37, 1.303, 5.972], [6.121, 5.953, 10.2], [10.496, 2.875, 11.826], [1.483, 3.366, 7.664], [7.861, 9.525, 11.508], [4.782, 8.44, 10.302], [8.206, 4.334, 11.608], [3.487, 6.019, 9.801], [8.346, 4.826, 5.193], [1.707, 6.753, 17.612], [3.446, 5.365, 22.997], [10.445, 0.114, 22.994], [8.748, 3.91, 21.013], [6.944, 7.892, 22.806], [7.702, 6.814, 16.292], [1.934, 9.376, 20.842], [3.553, 8.127, 20.656], [8.55, 1.448, 21.214], [0.314, 4.401, 19.812], [0.034, 0.297, 19.97], [10.446, 3.891, 24.382], [6.481, 1.835, 18.84], [8.694, 2.597, 24.754], [9.332, 1.057, 16.088], [1.695, 1.228, 23.276], [8.863, 8.645, 17.877], [5.194, 7.85, 24.762], [3.446, 3.889, 24.379], [5.229, 7.903, 17.026], [5.197, 1.226, 23.276], [7.174, 4.291, 19.173], [1.744, 1.862, 20.981], [6.966, 6.762, 19.069], [3.444, 2.638, 22.793], [9.51, 5.442, 15.65], [6.589, 9.318, 18.79], [1.699, 5.037, 24.813], [3.445, 0.111, 22.991], [8.695, 6.483, 23.294], [1.694, 2.597, 24.747], [0.004, 3.718, 16.309], [1.724, 5.715, 19.431], [8.696, 10.294, 24.81], [10.446, 5.367, 23.001], [6.955, 8.108, 20.658], [10.444, 9.146, 24.389], [1.928, 0.209, 19.194], [7.166, 9.468, 15.929], [5.195, 2.596, 24.748], [10.438, 2.642, 22.795], [8.847, 5.439, 19.652], [5.196, 5.036, 24.812], [10.349, 8.965, 20.896], [10.436, 7.894, 22.808], [8.692, 7.851, 24.768], [5.226, 9.297, 20.975], [6.944, 2.64, 22.794], [5.278, 1.437, 21.126], [8.695, 1.23, 23.279], [7.068, 2.802, 20.695], [5.197, 6.478, 23.29], [6.947, 3.889, 24.382], [8.464, 9.302, 20.945], [5.191, 6.717, 21.115], [3.682, 6.048, 15.996], [5.228, 0.15, 19.453], [3.445, 9.145, 24.386], [6.947, 5.365, 22.998], [1.696, 10.292, 24.807], [10.216, 2.42, 20.606], [5.194, 10.292, 24.808], [1.692, 7.85, 24.76], [8.697, 5.038, 24.814], [5.332, 5.412, 19.466], [3.62, 2.764, 20.69], [6.945, 9.144, 24.388], [2.054, 6.642, 21.122], [1.695, 6.48, 23.29], [6.946, 0.112, 22.994], [3.443, 7.89, 22.805], [8.488, 6.641, 21.18], [7.891, 3.738, 16.55], [3.457, 7.411, 16.953], [10.137, 2.185, 17.133], [3.199, 4.388, 19.607], [3.61, 1.459, 19.155], [2.278, 9.02, 13.886], [9.12, 9.694, 14.761], [6.444, 3.121, 17.398], [5.336, 3.966, 20.877], [0.615, 5.319, 14.413], [5.734, 2.07, 16.229], [3.613, 9.446, 18.926], [8.337, 5.11, 14.109], [5.179, 4.39, 17.619], [2.931, 8.745, 15.814], [9.27, 2.439, 18.697], [9.686, 5.937, 17.766], [7.073, 8.248, 17.14], [1.2, 1.512, 17.696], [10.234, 7.495, 15.833], [10.454, 7.825, 17.597], [4.967, 1.913, 12.896], [6.481, 2.575, 14.166], [0.03, 7.374, 19.585], [3.773, 6.83, 18.924], [3.122, 4.736, 13.348], [1.005, 9.266, 17.878]]}, "structure_after_r2SCAN": {"cell_angstrom": [10.5, 10.5, 30.0], "elements": "O Si Si Si O O O Si O O O Si Si O Si O Si Si Si O Si O O Si O O O Si Si O O O O O Si O O Si O O Si O O O O Si O O Si O O O O Si O Si O O O Si Si O O Si O O O O O O O O O O O O O O O Hf O O O Hf O O O Hf O O Hf O Hf O O O O Hf O O O Hf O O Hf O O Hf Hf Hf O O O Hf O Hf O O O O O Hf Hf Hf Hf O O O Hf Hf O O Hf O O O Hf Hf Hf O Hf O O O O W W O O W Na W O O O O O O O O O W O O W O Na O O O O", "tags": "001111000001101110010001101001100011101001111100110101001111100011011110122121111112121212212111211222211221211221212212121221111222122211212221111111111111111111111111111", "positions_angstrom": [[3.377, 3.662, 5.863], [4.443, 4.417, 6.847], [7.137, 6.544, 9.038], [4.602, 4.896, 12.453], [7.603, 6.877, 12.332], [1.37, 6.123, 11.868], [4.053, 10.207, 8.312], [3.452, 9.07, 7.309], [10.32, 10.194, 5.676], [0.429, 7.787, 6.96], [9.6, 4.135, 7.174], [3.868, 1.082, 12.29], [4.859, 10.011, 9.754], [0.727, 4.237, 5.219], [1.917, 5.686, 13.364], [4.125, 0.448, 10.809], [0.896, 7.593, 11.372], [1.226, 7.245, 8.308], [0.24, 4.218, 8.293], [4.556, 6.515, 12.094], [5.361, 7.169, 6.791], [0.87, 9.965, 8.131], [9.397, 2.346, 5.186], [8.382, 7.941, 11.38], [0.806, 1.304, 9.931], [4.699, 8.564, 6.405], [8.248, 1.773, 10.855], [9.644, 3.925, 5.588], [10.428, 0.563, 8.806], [1.89, 8.684, 12.079], [9.086, 10.365, 9.369], [4.219, 6.012, 6.724], [7.773, 5.666, 7.819], [6.551, 6.678, 5.799], [1.386, 2.364, 11.034], [4.522, 4.027, 11.072], [9.849, 3.745, 9.577], [0.819, 9.331, 6.631], [2.451, 7.096, 14.002], [2.749, 7.837, 8.146], [1.814, 3.294, 6.066], [8.254, 7.431, 9.818], [2.343, 1.679, 12.118], [3.717, 10.19, 13.266], [6.093, 4.728, 13.103], [4.753, 6.843, 10.518], [6.019, 4.172, 6.454], [0.948, 5.666, 8.404], [7.866, 0.228, 10.367], [6.417, 0.046, 9.646], [9.992, 1.498, 7.553], [9.905, 7.937, 11.92], [1.41, 1.772, 5.655], [3.531, 4.371, 9.838], [2.364, 9.515, 6.18], [7.235, 5.285, 6.309], [1.161, 9.763, 14.456], [2.137, 3.592, 10.225], [0.795, 7.768, 9.784], [9.18, 3.164, 10.958], [7.612, 5.293, 12.773], [4.112, 3.984, 8.372], [5.928, 7.349, 8.319], [10.37, 1.303, 5.972], [6.161, 5.982, 10.207], [10.528, 2.85, 11.824], [1.483, 3.366, 7.664], [7.895, 9.515, 11.505], [4.786, 8.457, 10.311], [8.254, 4.319, 11.606], [3.515, 6.019, 9.812], [8.346, 4.826, 5.193], [2.219, 6.65, 17.48], [4.001, 5.333, 22.909], [11.0, 0.082, 22.906], [9.295, 3.874, 20.934], [7.5, 7.86, 22.719], [8.132, 6.738, 16.257], [2.478, 9.33, 20.739], [4.09, 8.085, 20.568], [9.108, 1.414, 21.122], [0.865, 4.347, 19.73], [0.594, 0.248, 19.864], [11.001, 3.859, 24.295], [7.001, 1.804, 18.744], [9.249, 2.565, 24.666], [9.787, 1.07, 16.015], [2.25, 1.195, 23.189], [9.359, 8.539, 17.824], [5.75, 7.817, 24.675], [4.001, 3.857, 24.292], [5.7, 7.847, 16.988], [5.752, 1.194, 23.189], [7.703, 4.256, 19.093], [2.289, 1.83, 20.915], [7.465, 6.743, 18.983], [3.999, 2.606, 22.706], [9.751, 5.323, 15.604], [7.128, 9.299, 18.719], [2.254, 5.005, 24.726], [4.0, 0.079, 22.903], [9.25, 6.451, 23.206], [2.25, 2.565, 24.66], [0.486, 3.692, 16.27], [2.26, 5.678, 19.351], [9.251, 10.262, 24.723], [11.001, 5.335, 22.914], [7.508, 8.087, 20.581], [11.0, 9.114, 24.302], [2.459, 0.141, 19.047], [7.628, 9.399, 15.877], [5.75, 2.564, 24.661], [10.993, 2.61, 22.708], [9.394, 5.387, 19.585], [5.751, 5.004, 24.725], [10.906, 8.906, 20.791], [10.992, 7.862, 22.72], [9.248, 7.818, 24.681], [5.76, 9.256, 20.892], [7.499, 2.608, 22.706], [5.829, 1.395, 21.037], [9.25, 1.198, 23.192], [7.619, 2.757, 20.608], [5.753, 6.446, 23.203], [7.502, 3.857, 24.294], [9.026, 9.258, 20.875], [5.732, 6.677, 21.033], [4.211, 6.008, 15.83], [5.749, 0.109, 19.371], [4.001, 9.113, 24.298], [7.502, 5.333, 22.911], [2.252, 10.26, 24.72], [10.778, 2.384, 20.525], [5.749, 10.26, 24.721], [2.248, 7.818, 24.673], [9.252, 5.006, 24.727], [5.852, 5.374, 19.408], [4.157, 2.714, 20.606], [7.501, 9.112, 24.301], [2.591, 6.599, 21.045], [2.251, 6.448, 23.203], [7.501, 0.08, 22.906], [3.998, 7.858, 22.718], [9.023, 6.605, 21.09], [8.396, 3.783, 16.502], [3.942, 7.338, 16.823], [10.686, 2.133, 17.051], [3.73, 4.35, 19.565], [4.136, 1.41, 19.069], [2.53, 8.946, 13.852], [9.45, 9.789, 14.637], [6.958, 3.102, 17.325], [5.882, 3.917, 20.795], [0.708, 5.186, 14.249], [6.276, 2.066, 16.128], [4.155, 9.391, 18.829], [8.457, 5.071, 14.102], [5.677, 4.342, 17.56], [3.403, 8.66, 15.676], [9.83, 2.4, 18.619], [10.163, 5.866, 17.681], [7.547, 8.194, 17.103], [1.768, 1.431, 17.547], [10.659, 7.394, 15.742], [10.942, 7.717, 17.478], [4.937, 2.003, 12.904], [6.613, 2.587, 13.991], [0.567, 7.282, 19.494], [4.259, 6.768, 18.837], [3.208, 4.684, 13.275], [1.51, 9.16, 17.783]]}, "run_times": ["melt and quench of 2 cells with the learned potential PET-MAD, 64 runs (171 atoms): 2,325 to 6,696 s each on 4 vCPUs (AMD EPYC, Intel Xeon).", "r²SCAN relaxation, 127 runs (171 atoms): 141 to 1,203 s each on 16 vCPUs (AMD EPYC, Intel Xeon).", "HSE06 single point, 4 runs (171 atoms): 728 to 1,085 s each on 16 vCPUs (AMD EPYC, Intel Xeon)."]}